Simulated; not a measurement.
{"formula": "CsAgPb2Cl6", "space_group": "P1", "property": "effective masses", "method": {"name": "r²SCAN+rVV10 without spin–orbit coupling or phonons, as the bare bands' conductivity masses, averaged over each edge's carriers at 300 K", "program": "The DFT code and BoltzTraP2 26.3.1", "known_error": "Without spin–orbit coupling, masses in compounds of Tl, Pb, Bi, Po or At can be far off, and in our tests on two lead chalcogenides were about four times the measured ones or more."}, "notes": ["A carrier's mass is the harmonic mean over directions.", "The distance to the next band is the least at one k-point, among the states within 0.1 eV of the edge.", "Spin–orbit coupling on its heavy atoms can change the masses markedly.", "Coordinates of k are in the reciprocal axes of the conventional cell.", "The remaining notes are on the crystal's structure and ground state.", "r²SCAN+rVV10 puts Cu's and Ag's filled d levels too high, so such a compound's gap is typically 1 to 2 eV too narrow, and can close.", "With spin–orbit coupling a gap in r²SCAN+rVV10 is usually too narrow, so it needn't be nearer the real one than the gap without."], "structure": {"cell": {"a": 7.443, "b": 7.199, "c": 7.643, "alpha": 64.84, "beta": 64.96, "gamma": 60.14}, "sites": [["Cs", "1a", 0, 0, 0], ["Ag", "1a", 0.466, 0.5513, 0.4246], ["Pb", "1a", 0.2025, 0.2475, 0.3062], ["Pb", "1a", 0.7143, 0.7484, 0.7741], ["Cl", "1a", 0.0409, 0.4734, 0.9706], ["Cl", "1a", 0.0722, 0.8716, 0.4807], ["Cl", "1a", 0.4064, 0.1564, 0.5971], ["Cl", "1a", 0.4658, 0.5042, 0.0914], ["Cl", "1a", 0.5427, 0.9395, 0.1055], ["Cl", "1a", 0.7671, 0.4641, 0.5648]], "relaxed_in": "r²SCAN+rVV10", "starting_structure": "a calculated one from the Alexandria database"}, "values": {"electron_mass_mₑ": 0.75, "electron_masses_by_direction_mₑ": {"at 4° from [11−1]": 0.39, "at 12° from [1−11]": 1.0, "at 17° from [1−1−1]": 2.5}, "electron_density_of_states_mass_mₑ": 1.5, "effective_density_of_conduction_states_at_300_K_per_cm3": 4.7e+19, "conduction_bottom_at": "near k = (0.05, 0.22, 0.35)", "distance_to_the_next_conduction_band_eV": 0.11, "hole_mass_mₑ": 0.8, "hole_masses_by_direction_mₑ": {"at 16° from [10−1]": 0.62, "at 4° from [101]": 0.74, "at 16° from the normal to the ac plane": 1.3}, "hole_density_of_states_mass_mₑ": 0.76, "effective_density_of_valence_states_at_300_K_per_cm3": 1.7e+19, "valence_top_at": "Γ", "distance_to_the_next_valence_band_eV": 0.29}, "ground_state": {"method": "r²SCAN+rVV10", "program": "dft", "energy_above_hull_meV_per_atom": 77, "magnetic_order": "none"}, "run_times": {"this_property": ["r²SCAN+rVV10 single point with band energies, 5 runs (10 atoms, 36 k-points): from 17 s (bands at 92 k-points) to 50 s (bands at 320 k-points) on 16 vCPUs (Intel Xeon), summing to 2.7 min.", "r²SCAN+rVV10 single point with band energies (10 atoms, 36 k-points, bands at 1 k-point): 24 s on 4 vCPUs (Intel Xeon).", "BoltzTraP2, band interpolation and Boltzmann transport (10 atoms, 5 bands, 597 irreducible k-points): 6 s on 4 vCPUs (Intel Xeon).", "Together these used 45 vCPU-minutes."]}}